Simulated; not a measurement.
{"subject": "A step of wet etching: the Si–Si bond of SiF–Si under the dimer of a nine-atom cage cut from Si(100) and capped with H, attacked in water by HF, with 3 further water molecules", "context": "The cluster is a free molecule that stands for one site of silicon, with no lattice to hold it. The etchant is met in dilute HF. Clusters and etchants are crossed systematically, so this needn't be a workable etch, and one step's rate isn't a film's etch rate.", "cluster_smiles": "F[Si:1]12[SiH2][SiH]3[SiH2][SiH]1[SiH2][SiH]([SiH2]3)[SiH2:2]2", "etchant_smiles": "[FH:3]", "numbered_atoms": "1 is the centre, 2 leaves it, and 3 or an atom like it attacks. Protons on N, O, S and halogens are free to move, so the names are of the starting forms.", "total_charge": 0, "method": {"search": "A learned potential (OrbMol-v2), with a correction for the solvent that we fitted to DFT, searched at random for the complexes, intermediates and saddles, with protons passing directly or by way of the other molecules. It kept only paths on which the named etchant breaks the named bond, though a water may bind the centre too, and which leave the cluster's other bonds whole. So an attack by another of the molecules, on another bond or on a capping group may be faster. Most of that search ran on a quicker network that we taught to copy the potential, which then refined the lowest. All structures are closed shells, so no path by way of radicals, or of the solid's own electrons and holes, was searched.", "structures_and_vibrations": "B3LYP-D4 in PySCF, in a C-PCM continuum of water with SMD's radii (but at least 2 Å for metals), then converged the lowest candidates, followed each saddle downhill to both its ends by relaxations in short steps, and gave the vibrations, by differences of its forces. Its basis is def2-SVP on H to F, and def2-TZVP on heavier atoms without the main groups' f functions, with diffuse functions on N, chalcogens and halogens. Every structure, vibration and energy here is from DFT or beyond. ", "energies": "Final energies are single points by PySCF, in the def2-TZVPD basis with density fitting, in SMD's continuum of water at 25 °C, with SMD18's radii for Br and I and at least 2 Å for each metal. Elements past Kr have def2's scalar-relativistic core potentials, and there is no other relativity, no spin–orbit coupling and no counterpoise correction. The second continuum is C-PCM, with 1.2 times the van der Waals radii (1.32 Å for H, and at least 2.4 Å for metals) and no surface tensions. The values in a vacuum are on the same structures. There most ions with two or more negative charges don't bind their last electrons, which only the basis holds in. CCSD(T) is a composite estimate of its basis limit in a vacuum, with ωB97M-V's solvation energy added: Hartree–Fock in quadruple zeta, MP2's correlation extrapolated from triple and quadruple zeta (both by PySCF), and Psi4's DLPNO-CCSD(T) less its local MP2 in triple zeta, with its normal cut-offs, but for a tight one on pairs and looser ones on triples. The bases are jun-cc-pV(n+d)Z for H, B to F and Al to Cl, cc-pwCVnZ for the d block, and aug-cc-pwCVnZ less its highest diffuse shell for the heavier p block, with core potentials from Cu on. The d block's outer cores and the heavier p block's d shells are correlated, and other cores are frozen. On 14 small reactions of ours, the local approximation was 0.014 eV (0.6% of their mean size) from canonical CCSD(T) on average, and at most 0.04 eV (3%), and bound every complex a little too weakly.", "charges_and_bond_orders": "Charges, Wiberg's bond orders (both in intrinsic atomic orbitals) and frontier levels are ωB97M-V's in SMD. Atoms are numbered by their lines in that point's own structure, and angles are in degrees.", "free_energies": "A free energy adds to each method's energy the zero-point and thermal terms of a rigid rotor and harmonic oscillator, with Grimme's free-rotor entropy for soft modes, at 1 mol/L. Each state is the lowest arrangement that was found for it, with no symmetry number or entropy of conformers, so values are for one bond. Changes of conformer and of hydrogen bonds, the moves of protons away from an intermediate's centre or within the reactants' and products' complexes, and a metal's uptake of water are all taken to be fast.", "barriers_and_rates": "The barrier is the largest rise in free energy along the path, from the separate reactants, their complex, or any intermediate that is reached before that rise's top. B3LYP-D4, with estimated thermal terms, judges which minima off the path are so reached. But where such a minimum seemed deep enough to raise the barrier, and its way in lay within about 30 kJ/mol of that top, ωB97M-V at 25 °C settles it for all methods. Every method's barrier is along the path that is lowest by ωB97M-V, which needn't be its own lowest. Rates are Eyring's, with no tunnelling or recrossing. The continuum is that of pure water at 25 °C at every temperature, which is a rough stand-in for a hot or concentrated bath, and its own entropy is counted in the energy. Bringing molecules together costs a gas's entropy here, so a barrier from the separate reactants probably grows too fast with temperature, by roughly 15 kJ/mol in 100 K, and these rates give no reliable activation energy."}, "known_errors": "These calculations missed their check against measurements, in every method. On 31 measured rates of molecules in water, ωB97M-V's barriers are 13 kJ/mol (17%) off on average, which is over a hundredfold in rate. It orders 49 of 53 clearly different pairs of molecules' rates rightly, but its differences are about as far off as the measured ones are large. Against 19 etch rates of Si, Ge and their compounds, each taken as one site's barrier, it's 27 kJ/mol (30%) off, and orders only 16 of 21 clear pairs rightly, so it doesn't predict selectivities. Its 22 activation energies are 30 kJ/mol (51%) too low on average. No molecule tested an oxidation, fluoride's attack on Si, or any bond of Si or Ge but Si–O, and nothing tested HfO₂, ZrO₂, a low-k film or any III–V compound but AlN. For Si–Si and Si–H bonds, ωB97M-V's barriers are 4 kJ/mol (5%) off on average against five etch rates of silicon, in baths with no oxidant. In our own tests, three new searches in place of the one, with an earlier and less thorough way of following them up, moved 102 barriers by 4 kJ/mol (6%) on average, 13 of them by over 10, and by at most 26. Converging and vibrating the structures again in a triple-zeta basis on every atom moved 21 smaller cases' barriers by 1.2 kJ/mol (1.4%) on average, and by at most 4. The forces leave out the grid's response. Adding it, on a finer grid, moved 34 structures' free energies by 0.3 kJ/mol on average (0.4% of a typical barrier), and by at most 3.", "separate_reactants": {"about": "The zero of every level is the cluster alone at 1 mol/L, and the etchant together with its waters at 1 mol/L, each in the continuum.", "cluster": {"centre": "Si2", "centre's_charge": 0.6, "centre's_neighbours": [{"atoms": "Si2–Si10", "group": "SiH₂(Si), which leaves", "length_ang": 2.354, "bond_order": 0.96, "charge": 0.2}, {"atoms": "Si2–F1", "group": "F", "length_ang": 1.648, "bond_order": 0.6, "charge": -0.58, "hydrogen_bonds_accepted": 0, "angle_from_the_leaving_atom": 113}, {"atoms": "Si2–Si3", "group": "SiH₂(Si)", "length_ang": 2.354, "bond_order": 0.96, "charge": 0.2, "angle_from_the_leaving_atom": 107}, {"atoms": "Si2–Si8", "group": "SiH(Si)(Si)", "length_ang": 2.38, "bond_order": 0.94, "charge": 0.01, "angle_from_the_leaving_atom": 106}], "highest_filled_eV": -8.915, "lowest_empty_eV": -0.143}, "etchant_with_its_waters": {"molecules": "HF + 3 H₂O", "highest_filled_eV": -11.694}}, "mechanism": "associative: the centre takes a new group, and the bond breaks afterwards", "lowest_path_found": [{"point": "the reactants' complex", "molecules": "Si₉H₁₃F + HF + 3 H₂O", "free_energy_at_25_C_kJ_per_mol": {"ωB97M-V": 31.5, "PBE0-D3(BJ)": 30.1, "r²SCAN-D4": 30.7, "LC-ωPBE-D3(BJ)": 31.6, "ωB97M-V in C-PCM": 37.0}, "energy_without_thermal_terms_by_ωB97M-V_kJ_per_mol": -21.3, "centre": "Si2", "centre's_charge": 0.57, "centre's_neighbours": [{"atoms": "Si2–Si10", "group": "SiH₂(Si), which leaves", "length_ang": 2.352, "bond_order": 0.96, "charge": 0.22}, {"atoms": "Si2–F1", "group": "F", "length_ang": 1.659, "bond_order": 0.59, "charge": -0.57, "hydrogen_bonds_accepted": 1, "angle_from_the_leaving_atom": 112}, {"atoms": "Si2–Si3", "group": "SiH₂(Si)", "length_ang": 2.352, "bond_order": 0.96, "charge": 0.21, "angle_from_the_leaving_atom": 107}, {"atoms": "Si2–Si6", "group": "SiH(Si)(Si)", "length_ang": 2.378, "bond_order": 0.95, "charge": 0.01, "angle_from_the_leaving_atom": 106}]}, {"point": "saddle 1", "what": "Between the two ends of its descents, Si2–F11 forms and H28 moves from F11 to O12.", "unstable_mode_per_cm": "131i", "that_mode_mostly_changes": ["Si2–F11", "F11–H28"], "free_energy_at_25_C_kJ_per_mol": {"ωB97M-V": 52.4, "PBE0-D3(BJ)": 57.5, "r²SCAN-D4": 51.1, "LC-ωPBE-D3(BJ)": 57.7, "ωB97M-V in C-PCM": 63.0}, "energy_without_thermal_terms_by_ωB97M-V_kJ_per_mol": -2.7, "centre": "Si2", "centre's_charge": 0.71, "centre's_neighbours": [{"atoms": "Si2–Si10", "group": "SiH₂(Si), which leaves", "length_ang": 2.351, "bond_order": 0.94, "charge": 0.21}, {"atoms": "Si2–F1", "group": "F", "length_ang": 1.67, "bond_order": 0.56, "charge": -0.57, "hydrogen_bonds_accepted": 1, "angle_from_the_leaving_atom": 123}, {"atoms": "Si2–Si3", "group": "SiH₂(Si)", "length_ang": 2.407, "bond_order": 0.87, "charge": 0.11, "angle_from_the_leaving_atom": 98}, {"atoms": "Si2–Si6", "group": "SiH(Si)(Si)", "length_ang": 2.37, "bond_order": 0.93, "charge": 0.01, "angle_from_the_leaving_atom": 110}, {"atoms": "Si2–F11", "group": "F", "length_ang": 2.125, "bond_order": 0.21, "charge": -0.64, "hydrogen_bonds_accepted": 1, "angle_from_the_leaving_atom": 83}], "other_changing_bonds": [{"atoms": "F11–H28", "length_ang": 1.353, "bond_order": 0.24}, {"atoms": "O12–H28", "length_ang": 1.062, "bond_order": 0.59}]}, {"point": "intermediate 1", "what": "an adduct", "molecules": "Si₉H₁₃F₂⁻ + H₃O⁺ + 2 H₂O", "free_energy_at_25_C_kJ_per_mol": {"ωB97M-V": 47.3, "PBE0-D3(BJ)": 51.4, "r²SCAN-D4": 44.9, "LC-ωPBE-D3(BJ)": 54.9, "ωB97M-V in C-PCM": 60.7}, "energy_without_thermal_terms_by_ωB97M-V_kJ_per_mol": -9.7, "centre": "Si2", "centre's_charge": 0.79, "centre's_neighbours": [{"atoms": "Si2–Si10", "group": "SiH₂(Si), which leaves", "length_ang": 2.446, "bond_order": 0.82, "charge": 0.08}, {"atoms": "Si2–F1", "group": "F", "length_ang": 1.876, "bond_order": 0.33, "charge": -0.62, "hydrogen_bonds_accepted": 1, "angle_from_the_leaving_atom": 174}, {"atoms": "Si2–Si3", "group": "SiH₂(Si)", "length_ang": 2.363, "bond_order": 0.93, "charge": 0.18, "angle_from_the_leaving_atom": 95}, {"atoms": "Si2–Si6", "group": "SiH(Si)(Si)", "length_ang": 2.381, "bond_order": 0.91, "charge": -0.02, "angle_from_the_leaving_atom": 97}, {"atoms": "Si2–F11", "group": "F", "length_ang": 1.691, "bond_order": 0.54, "charge": -0.58, "hydrogen_bonds_accepted": 1, "angle_from_the_leaving_atom": 91}]}, {"point": "saddle 2", "what": "Between the two ends of its descents, Si2–Si10 breaks and H33 moves from O14 to Si10.", "unstable_mode_per_cm": "52i", "that_mode_mostly_changes": ["Si2–Si10"], "free_energy_at_25_C_kJ_per_mol": {"ωB97M-V": 81.8, "PBE0-D3(BJ)": 89.7, "r²SCAN-D4": 82.2, "LC-ωPBE-D3(BJ)": 100.4, "ωB97M-V in C-PCM": 96.7}, "energy_without_thermal_terms_by_ωB97M-V_kJ_per_mol": 32.6, "centre": "Si2", "centre's_charge": 1.13, "centre's_neighbours": [{"atoms": "Si2–Si10", "group": "SiH₂(Si), which leaves", "length_ang": 3.53, "bond_order": 0.14, "charge": -0.31}, {"atoms": "Si2–F1", "group": "F", "length_ang": 1.658, "bond_order": 0.57, "charge": -0.6, "hydrogen_bonds_accepted": 0, "angle_from_the_leaving_atom": 174}, {"atoms": "Si2–Si3", "group": "SiH₂(Si)", "length_ang": 2.36, "bond_order": 0.93, "charge": 0.18, "angle_from_the_leaving_atom": 76}, {"atoms": "Si2–Si6", "group": "SiH(Si)(Si)", "length_ang": 2.36, "bond_order": 0.93, "charge": -0.04, "angle_from_the_leaving_atom": 87}, {"atoms": "Si2–F11", "group": "F", "length_ang": 1.629, "bond_order": 0.62, "charge": -0.57, "hydrogen_bonds_accepted": 0, "angle_from_the_leaving_atom": 79}], "other_changing_bonds": [{"atoms": "Si10–H33", "length_ang": 2.276, "bond_order": 0.15}]}, {"point": "the products' complex", "molecules": "Si₉H₁₄F₂ + 3 H₂O", "free_energy_at_25_C_kJ_per_mol": {"ωB97M-V": -76.9, "PBE0-D3(BJ)": -42.3, "r²SCAN-D4": -61.7, "LC-ωPBE-D3(BJ)": -58.0, "ωB97M-V in C-PCM": -75.8}, "energy_without_thermal_terms_by_ωB97M-V_kJ_per_mol": -121.1, "centre": "Si2", "centre's_charge": 1.17, "centre's_neighbours": [{"atoms": "Si2–Si10", "group": "SiH₃(Si), which leaves", "length_ang": 6.444, "bond_order": 0, "charge": 0.43}, {"atoms": "Si2–F1", "group": "F", "length_ang": 1.637, "bond_order": 0.61, "charge": -0.56, "hydrogen_bonds_accepted": 1}, {"atoms": "Si2–Si3", "group": "SiH₂(Si)", "length_ang": 2.356, "bond_order": 0.94, "charge": 0.19}, {"atoms": "Si2–Si6", "group": "SiH(Si)(Si)", "length_ang": 2.355, "bond_order": 0.93, "charge": -0.02}, {"atoms": "Si2–F11", "group": "F", "length_ang": 1.645, "bond_order": 0.59, "charge": -0.6, "hydrogen_bonds_accepted": 0}]}], "barrier": {"at_25_C_kJ_per_mol": {"ωB97M-V": 81.8, "PBE0-D3(BJ)": 89.7, "r²SCAN-D4": 82.2, "LC-ωPBE-D3(BJ)": 100.4, "ωB97M-V in C-PCM": 96.7}, "range_over_the_methods_kJ_per_mol": 18.6, "that_range_as_percent_of_ωB97M-V's_barrier": 23, "by_ωB97M-V_it_runs": "from the separate reactants to saddle 2", "its_parts_by_ωB97M-V_kJ_per_mol": {"energy_in_a_vacuum": 76.1, "the_continuum": -43.4, "zero_point_energy": 0.8, "thermal_enthalpy": 3.4, "minus_T_times_entropy": 45.0}}, "rates": [{"celsius": 25, "barrier_by_ωB97M-V_kJ_per_mol": 81.8, "log10_of_the_rate_per_second_with_1_mol_per_L_of_etchant": {"ωB97M-V": -1.5, "PBE0-D3(BJ)": -2.9, "r²SCAN-D4": -1.6, "LC-ωPBE-D3(BJ)": -4.8, "ωB97M-V in C-PCM": -4.1}, "log10_of_the_dilute_rate_constant_from_the_separate_reactants_by_ωB97M-V_L_per_mol_s": -1.5}, {"celsius": 80, "barrier_by_ωB97M-V_kJ_per_mol": 91.2, "log10_of_the_rate_per_second_with_1_mol_per_L_of_etchant": {"ωB97M-V": -0.6, "PBE0-D3(BJ)": -1.8, "r²SCAN-D4": -0.7, "LC-ωPBE-D3(BJ)": -3.4, "ωB97M-V in C-PCM": -2.8}}], "another_path": {"mechanism": "associative: the centre takes a new group, and the bond breaks afterwards", "points": ["the reactants' complex", "saddle 1", "intermediate 1", {"point": "saddle 3", "what": "Between the two ends of its descents, Si2–Si10 breaks.", "unstable_mode_per_cm": "24i", "that_mode_mostly_changes": ["Si2–Si10"], "free_energy_at_25_C_kJ_per_mol": {"ωB97M-V": 85.7, "PBE0-D3(BJ)": 93.8, "r²SCAN-D4": 83.7, "LC-ωPBE-D3(BJ)": 107.5, "ωB97M-V in C-PCM": 99.0}, "energy_without_thermal_terms_by_ωB97M-V_kJ_per_mol": 34.9, "centre": "Si2", "centre's_charge": 1.17, "centre's_neighbours": [{"atoms": "Si2–Si10", "group": "SiH₂(Si), which leaves", "length_ang": 3.815, "bond_order": 0.06, "charge": -0.32}, {"atoms": "Si2–F1", "group": "F", "length_ang": 1.645, "bond_order": 0.6, "charge": -0.59, "hydrogen_bonds_accepted": 0, "angle_from_the_leaving_atom": 167}, {"atoms": "Si2–Si3", "group": "SiH₂(Si)", "length_ang": 2.367, "bond_order": 0.93, "charge": 0.17, "angle_from_the_leaving_atom": 74}, {"atoms": "Si2–Si6", "group": "SiH(Si)(Si)", "length_ang": 2.356, "bond_order": 0.93, "charge": -0.04, "angle_from_the_leaving_atom": 89}, {"atoms": "Si2–F11", "group": "F", "length_ang": 1.624, "bond_order": 0.63, "charge": -0.57, "hydrogen_bonds_accepted": 0, "angle_from_the_leaving_atom": 71}]}, {"point": "intermediate 2", "what": "an intermediate with the bond broken and a new group on the centre", "molecules": "Si₉H₁₃F₂⁻ + H₃O⁺ + 2 H₂O", "free_energy_at_25_C_kJ_per_mol": {"ωB97M-V": 80.2, "PBE0-D3(BJ)": 86.5, "r²SCAN-D4": 80.6, "LC-ωPBE-D3(BJ)": 101.8, "ωB97M-V in C-PCM": 96.0}, "energy_without_thermal_terms_by_ωB97M-V_kJ_per_mol": 28.1, "centre": "Si2", "centre's_charge": 1.14, "centre's_neighbours": [{"atoms": "Si2–Si10", "group": "SiH₂(Si), which leaves", "length_ang": 3.897, "bond_order": 0.04, "charge": -0.26}, {"atoms": "Si2–F1", "group": "F", "length_ang": 1.645, "bond_order": 0.6, "charge": -0.59, "hydrogen_bonds_accepted": 0, "angle_from_the_leaving_atom": 170}, {"atoms": "Si2–Si3", "group": "SiH₂(Si)", "length_ang": 2.358, "bond_order": 0.94, "charge": 0.19, "angle_from_the_leaving_atom": 77}, {"atoms": "Si2–Si6", "group": "SiH(Si)(Si)", "length_ang": 2.357, "bond_order": 0.94, "charge": -0.04, "angle_from_the_leaving_atom": 85}, {"atoms": "Si2–F11", "group": "F", "length_ang": 1.645, "bond_order": 0.59, "charge": -0.56, "hydrogen_bonds_accepted": 1, "angle_from_the_leaving_atom": 72}]}, {"point": "saddle 4", "what": "Between the two ends of its descents, H31 moves from O13 to O14 and H34 moves from O14 to Si10.", "unstable_mode_per_cm": "523i", "that_mode_mostly_changes": ["O13–H31", "O14–H31"], "free_energy_at_25_C_kJ_per_mol": {"ωB97M-V": 74.1, "PBE0-D3(BJ)": 78.4, "r²SCAN-D4": 70.5, "LC-ωPBE-D3(BJ)": 93.1, "ωB97M-V in C-PCM": 87.3}, "energy_without_thermal_terms_by_ωB97M-V_kJ_per_mol": 31.2, "note": "By ωB97M-V, with the thermal terms, it lies under a neighbouring minimum, and so is no barrier from that side.", "centre": "Si2", "centre's_charge": 1.15, "centre's_neighbours": [{"atoms": "Si2–Si10", "group": "SiH₂(Si), which leaves", "length_ang": 3.906, "bond_order": 0.03, "charge": -0.23}, {"atoms": "Si2–F1", "group": "F", "length_ang": 1.644, "bond_order": 0.6, "charge": -0.59, "hydrogen_bonds_accepted": 0, "angle_from_the_leaving_atom": 170}, {"atoms": "Si2–Si3", "group": "SiH₂(Si)", "length_ang": 2.361, "bond_order": 0.93, "charge": 0.19, "angle_from_the_leaving_atom": 77}, {"atoms": "Si2–Si6", "group": "SiH(Si)(Si)", "length_ang": 2.358, "bond_order": 0.93, "charge": -0.04, "angle_from_the_leaving_atom": 85}, {"atoms": "Si2–F11", "group": "F", "length_ang": 1.641, "bond_order": 0.6, "charge": -0.56, "hydrogen_bonds_accepted": 1, "angle_from_the_leaving_atom": 71}], "other_changing_bonds": [{"atoms": "Si10–H34", "length_ang": 2.165, "bond_order": 0.23}, {"atoms": "O13–H31", "length_ang": 1.235, "bond_order": 0.39}, {"atoms": "O14–H31", "length_ang": 1.185, "bond_order": 0.44}, {"atoms": "O14–H34", "length_ang": 1.043, "bond_order": 0.64}]}, "the products' complex"], "barrier_at_25_C_kJ_per_mol": {"ωB97M-V": 85.7, "PBE0-D3(BJ)": 93.8, "r²SCAN-D4": 83.7, "LC-ωPBE-D3(BJ)": 107.5, "ωB97M-V in C-PCM": 99.0}}, "net_reaction": {"about": "That bond's reaction with the neutral reagent, between separate molecules in the continuum with no explicit water, each at 1 mol/L but for water, which is pure. Against eight measured equilibria, ωB97M-V's net reactions are 28 kJ/mol (109%) too favourable for the four in which HF replaces a borate's OH, and 6 (47%) off on average for the rest. Against the NBS tables (Wagman et al., J. Phys. Chem. Ref. Data 11, Suppl. 2, 1982), ωB97M-V in SMD hydrates a lone HF 14 kJ/mol (43%) too weakly, and a water 4 kJ/mol (16%) too strongly, which by itself makes the side with HF too high.", "smiles": "F + F[Si]12[SiH2][SiH]3[SiH2][SiH]([SiH2][SiH]1[SiH2]3)[SiH2]2 >> F[Si]1(F)[SiH2][SiH]2[SiH2][SiH]([SiH3])[SiH2][SiH]1[SiH2]2", "free_energy_at_25_C_kJ_per_mol": {"ωB97M-V": -106.0, "PBE0-D3(BJ)": -83.6, "r²SCAN-D4": -103.0, "LC-ωPBE-D3(BJ)": -91.3, "CCSD(T)": -97.1, "ωB97M-V in C-PCM": -106.4}, "energy_without_thermal_terms_by_ωB97M-V_kJ_per_mol": -135.0}, "starts_in_the_search": 8553, "doubts": ["Some of these results are doubtful; see the notes after them."], "series": ["A bond under the dimer of a nine-atom cage cut from Si(100) and capped with H, in which what changes is the centre's groups", "Si–Si bonds of a centre with F in cages cut from silicon, in which what changes is the site", "SiF–Si under the dimer of a nine-atom cage cut from Si(100) and capped with H with each etchant"], "notes_on_the_results": {"doubts": ["For saddle 3: the surface is so flat that the vibrations don't confirm it as a saddle."]}, "run_times": ["search by a learned potential (OrbMol-v2) plus a model of solvation (34 atoms): 962 s on 32 vCPUs (AMD EPYC).", "convergence of saddles, with the descents to their ends, by B3LYP-D4 in C-PCM water, in PySCF, 4 runs (34 atoms): 1,580 to 2,103 s each on 16 vCPUs (AMD EPYC).", "relaxation of the lowest candidates by B3LYP-D4 in C-PCM water, in PySCF, 6 runs (23 to 34 atoms): 75 to 1,275 s each on 16 vCPUs (AMD EPYC, Intel Xeon).", "vibrations by B3LYP-D4 in C-PCM water, in PySCF, 18 runs (23 to 34 atoms): 450 to 1,179 s each on 32 vCPUs (AMD EPYC, Intel Xeon).", "search by a learned potential (OrbMol-v2) plus a model of solvation, 3 runs (11 to 25 atoms): 33 to 357 s each on 16 vCPUs (AMD EPYC).", "relaxation of the lowest candidates by B3LYP-D4 in C-PCM water, in PySCF, 2 runs (2 to 11 atoms): 12 to 117 s each on 4 vCPUs (AMD EPYC).", "vibrations by B3LYP-D4 in C-PCM water, in PySCF, 2 runs (2 to 11 atoms): 7 to 113 s each on 4 vCPUs (AMD EPYC).", "search by a learned potential (OrbMol-v2) plus a model of solvation (2 atoms): 11 s on 4 vCPUs (AMD EPYC).", "def2-TZVPD single points in PySCF, in four functionals in SMD water, and in ωB97M-V also in C-PCM and a vacuum, 9 runs (25 to 34 atoms): 422 to 1,504 s each on 8 vCPUs (AMD EPYC).", "def2-TZVPD single points in PySCF, in four functionals in SMD water, and in ωB97M-V also in C-PCM and a vacuum, 3 runs (2 to 23 atoms): 11 to 655 s each on 4 vCPUs (AMD EPYC, Intel Xeon)."]}